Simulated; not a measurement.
{"formula": "MgMnAs2O7", "space_group": "P2_1/c", "property": "electric field gradients and quadrupole couplings", "method": {"name": "r²SCAN+U (U = 1.7 eV on Mn)", "program": "dft", "known_error": "In our tests on 74 crystals, none a known magnet or with a U, 83 quadrupole couplings lay typically 10% from the measured ones, but small ones can be far off, and in four salts with nearly degenerate d orbitals Fe's Mössbauer splittings were mostly 1.6 to 3 times too large."}, "notes": ["The gradients are for atoms at rest. Vzz is the tensor's principal value of largest size. A coupling is the size of eQVzz/h, for the isotope's tabulated quadrupole moment Q (Stone, IAEA, INDC(NDS)-0833, 2021). A site's number counts its element's sites in the structure's order.", "The gradients are those of the magnetic state, whose order, uneven filling of the orbitals or slight distortion can give a site a gradient or an asymmetry that the structure's symmetry forbids. Where it makes a site's atoms differ, the largest is given. An NQR line leaves out the hyperfine field of that order, which would split it.", "The remaining notes are on the crystal's structure and ground state.", "In our tests on oxides of divalent Mn or Ni, the gap in r²SCAN with a U was mostly too narrow, by up to 1.8 eV.", "r²SCAN+U can choose the wrong magnetic order, or give one to a crystal that really has none."], "caution": "Some of these results are doubtful; see the notes after them.", "structure": {"cell": {"a": 7.269, "b": 8.67, "c": 9.561, "beta": 116.77}, "sites": [["Mg", "4e", 0.2413, 0.0632, 0.122], ["Mn", "4e", 0.2587, 0.0556, 0.6253], ["As", "4e", 0.0225, 0.7387, 0.7151], ["As", "4e", 0.4793, 0.7449, 0.0393], ["O", "4e", 0.0048, 0.5814, 0.6087], ["O", "4e", 0.0354, 0.5985, 0.126], ["O", "4e", 0.1462, 0.2472, 0.71], ["O", "4e", 0.2486, 0.6964, 0.8807], ["O", "4e", 0.3561, 0.2461, 0.0393], ["O", "4e", 0.4571, 0.5921, 0.6226], ["O", "4e", 0.4933, 0.0876, 0.3507]], "relaxed_in": "r²SCAN+U (U = 1.7 eV on Mn)", "starting_structure": "a calculated one from the Alexandria database"}, "values": {"sites": {"Mg": {"Vzz_1e21_V_per_m2": 0.63, "asymmetry": 0.97, "isotope": "25Mg", "quadrupole_coupling_size_MHz": 3.04, "highest_NQR_line_MHz": 0.808}, "Mn": {"Vzz_1e21_V_per_m2": 5.94, "asymmetry": 0.1, "isotope": "55Mn", "quadrupole_coupling_size_MHz": 47.4, "highest_NQR_line_MHz": 14.2}, "As1": {"Vzz_1e21_V_per_m2": 14.7, "asymmetry": 0.11, "Vzz_axis": "towards a neighbouring O", "isotope": "75As", "quadrupole_coupling_size_MHz": 111, "highest_NQR_line_MHz": 55.5}, "As2": {"Vzz_1e21_V_per_m2": 15.0, "asymmetry": 0.06, "Vzz_axis": "towards a neighbouring O", "isotope": "75As", "quadrupole_coupling_size_MHz": 113, "highest_NQR_line_MHz": 56.5}, "O1": {"Vzz_1e21_V_per_m2": 13.6, "asymmetry": 0.23, "isotope": "17O", "quadrupole_coupling_size_MHz": 8.39, "highest_NQR_line_MHz": 2.49}, "O2": {"Vzz_1e21_V_per_m2": 14.1, "asymmetry": 0.37, "isotope": "17O", "quadrupole_coupling_size_MHz": 8.7, "highest_NQR_line_MHz": 2.55}, "O3": {"Vzz_1e21_V_per_m2": 13.5, "asymmetry": 0.27, "isotope": "17O", "quadrupole_coupling_size_MHz": 8.37, "highest_NQR_line_MHz": 2.48}, "O4": {"Vzz_1e21_V_per_m2": 16.4, "asymmetry": 0.29, "isotope": "17O", "quadrupole_coupling_size_MHz": 10.2, "highest_NQR_line_MHz": 3.0}, "O5": {"Vzz_1e21_V_per_m2": 13.5, "asymmetry": 0.26, "isotope": "17O", "quadrupole_coupling_size_MHz": 8.38, "highest_NQR_line_MHz": 2.48}, "O6": {"Vzz_1e21_V_per_m2": 13.7, "asymmetry": 0.32, "isotope": "17O", "quadrupole_coupling_size_MHz": 8.45, "highest_NQR_line_MHz": 2.49}, "O7": {"Vzz_1e21_V_per_m2": 13.6, "asymmetry": 0.27, "isotope": "17O", "quadrupole_coupling_size_MHz": 8.44, "highest_NQR_line_MHz": 2.5}}}, "ground_state": {"method": "r²SCAN+U", "program": "dft", "energy_above_hull_meV_per_atom": 0, "magnetic_order": "antiferromagnetic"}, "notes_on_the_results": {"notes": ["By Löwdin's projections, As1's p orbital along the axis of Vzz holds 0.65 electrons, and the two across it 0.66 each on average; As2's p orbital along the axis of Vzz holds 0.65 electrons, and the two across it 0.66 each on average. These counts move charge from anions to cations, so they compare only between sites with like neighbours, and to about 0.03 electron. In our tests an imbalance of under 0.2 electron followed the gradient poorly.", "Where the asymmetry is near 1, Vzz's sign and axis say little."]}, "run_times": {"this_property": ["r²SCAN+U single point with electric field gradients (44 atoms, 72 k-points, spin-polarised): 2.6 min on 16 vCPUs (Intel Xeon).", "r²SCAN+U single point (44 atoms, 72 k-points, spin-polarised): 2.9 min on 16 vCPUs (Intel Xeon).", "Together these used 89 vCPU-minutes."]}}